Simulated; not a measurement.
{"material": "amorphous Ta₀.₇Hf₀.₃O₂.₃₅ on GaN", "family": "amorphous insulators on GaN and silicon carbide", "design": {"channel": "GaN", "host": "Ta", "guest": "Hf", "share": 0.3, "nitrogen": 0}, "what": "one cell of amorphous Ta₀.₇Hf₀.₃O₂.₃₅", "formula": "Hf9Ta20O68", "method": "Quenched from the melt with the learned potential PET-MAD, which also gave the vibrations, and relaxed with its cell in r²SCAN (our DFT code). The gap with vibrations is from one snapshot, so its difference from the gap at rest is noisy. A gap is at Γ. It passes over one filled level for every 20 anions, and up to as many empty ones that are spread over fewer than ten atoms. The optical permittivity is from r²SCAN in VASP.", "check_against_measurements": {"summary": "Barriers for holes were compared with 18 photoemission values from three groups, mostly of simple oxides on GaN. A change of insulator within one group's values was 0.63 eV off, against 1.03 eV for predicting no change, but among the metal oxides alone it was hardly better than predicting no change. Barriers for electrons failed the same check (1.6 eV off, no better than no change), and oxynitrides, the interface's own dipole and the other properties are unchecked.", "properties": {"barrier for holes": {"bar": "missed, with an error in a change of 0.63 eV, where 0.5 was allowed and predicting no change gives 1.03", "least_change_taken_as_resolved": "0.65 eV"}}, "failed": {"barrier for electrons": "an error in a change of 1.63 eV, against a bar of 0.50 and 1.60 for predicting no change"}}, "known_limit": "Against 12 measured cases on GaN and SiC, ten of this method's conduction edges were within about 0.8 eV, as often high as low. MgO's was about 3 eV too low, and that of an oxide of Al and Ti 1.5 eV too high. So a change in the barrier for electrons between insulators was no better than predicting none.", "caveats": ["By our own rule, a cell is partly crystallised if its cations' strongest Bragg peak is over half a perfect crystal's. Glassy ones have 0.15 to 0.4 of it, and some lie between.", "The hybrid's gaps of these glasses can miss those of real films by about 2 eV either way. Silica's is 9.9 eV against a measured 8.9 (Afanas'ev and Stesmans, 2000), and MgO's barriers on GaN are 2.3 eV for holes and 0.1 for electrons, against a measured 1.2 and 2.8 (Supardan and colleagues, 2019)."], "quench_ps": 14.1, "partly_crystallised": false, "density_g_cm3": 7.63, "optical_permittivity_zz": 4.14, "gap_ev": {"r2scan": 3.909, "hse06": 5.001, "dielectric_dependent_pbe0": 5.691, "dielectric_dependent_pbe0_with_vibrations": 5.505}, "cations": {"Hf": {"anions_around": 6.222, "median_bond_angstrom": 2.115}, "Ta": {"anions_around": 5.6, "median_bond_angstrom": 1.971}}, "largest_force_left_ev_angstrom": 0.028, "structure_from_learned_potential": {"lattice_angstrom": [[11.224, 0.0, 0.0], [0.0, 11.224, 0.0], [0.0, 0.0, 11.224]], "sites_fractional": [["O", 0.8509, 0.8726, 0.9468], ["Hf", 0.3516, 0.2519, 0.0891], ["Hf", 0.0157, 0.9298, 0.6621], ["Hf", 0.3787, 0.0879, 0.333], ["O", 0.1327, 0.0703, 0.0017], ["O", 0.198, 0.1778, 0.7399], ["O", 0.5668, 0.8733, 0.0498], ["Ta", 0.3157, 0.2976, 0.7854], ["O", 0.1446, 0.7766, 0.3067], ["Ta", 0.0885, 0.1425, 0.1552], ["O", 0.3329, 0.1835, 0.9204], ["O", 0.8408, 0.947, 0.7207], ["Ta", 0.8072, 0.7649, 0.7923], ["O", 0.9179, 0.462, 0.2591], ["O", 0.9531, 0.7628, 0.7163], ["O", 0.9955, 0.3114, 0.7736], ["O", 0.3313, 0.4245, 0.8957], ["Ta", 0.7497, 0.2433, 0.4518], ["O", 0.4588, 0.7455, 0.8388], ["O", 0.6993, 0.7125, 0.6632], ["O", 0.4882, 0.3567, 0.0905], ["Hf", 0.9168, 0.4788, 0.4292], ["O", 0.2048, 0.9148, 0.6308], ["Ta", 0.3796, 0.5949, 0.8874], ["O", 0.3141, 0.6477, 0.0273], ["Ta", 0.5259, 0.67, 0.3072], ["Ta", 0.2106, 0.8426, 0.4796], ["O", 0.3421, 0.9295, 0.9472], ["O", 0.4536, 0.2589, 0.7109], ["O", 0.6592, 0.4772, 0.7359], ["O", 0.9568, 0.6465, 0.4222], ["O", 0.3197, 0.9293, 0.3949], ["O", 0.7116, 0.6964, 0.9586], ["O", 0.1999, 0.2122, 0.4939], ["Ta", 0.916, 0.299, 0.9178], ["Ta", 0.5208, 0.1117, 0.6317], ["O", 0.5377, 0.5409, 0.9187], ["O", 0.8032, 0.8505, 0.4075], ["O", 0.977, 0.4458, 0.9803], ["Ta", 0.3039, 0.5428, 0.6044], ["O", 0.1823, 0.2974, 0.0838], ["O", 0.6205, 0.0636, 0.9535], ["O", 0.2297, 0.3976, 0.6704], ["Ta", 0.63, 0.3858, 0.1763], ["Ta", 0.6028, 0.0615, 0.1255], ["Ta", 0.6707, 0.9503, 0.3974], ["Ta", 0.7355, 0.7956, 0.0952], ["O", 0.2688, 0.615, 0.7596], ["O", 0.433, 0.097, 0.1376], ["Ta", 0.2182, 0.695, 0.1699], ["O", 0.1264, 0.7918, 0.0659], ["O", 0.5385, 0.6319, 0.4671], ["O", 0.6129, 0.2393, 0.5374], ["O", 0.7813, 0.0933, 0.3962], ["O", 0.0827, 0.9387, 0.8356], ["Ta", 0.4984, 0.8956, 0.8914], ["Ta", 0.75, 0.041, 0.8309], ["O", 0.8885, 0.3042, 0.5249], ["O", 0.7524, 0.5077, 0.5059], ["O", 0.2608, 0.6893, 0.524], ["O", 0.5477, 0.5044, 0.2637], ["O", 0.7182, 0.4752, 0.0741], ["O", 0.6641, 0.6949, 0.2031], ["Hf", 0.9547, 0.7927, 0.3374], ["O", 0.4595, 0.5337, 0.6494], ["Ta", 0.2116, 0.3331, 0.3903], ["O", 0.4138, 0.1174, 0.5068], ["O", 0.3069, 0.4611, 0.4505], ["O", 0.6127, 0.9851, 0.5489], ["O", 0.8918, 0.7789, 0.1639], ["O", 0.7628, 0.3511, 0.8939], ["O", 0.9576, 0.2479, 0.0852], ["O", 0.3403, 0.2694, 0.2879], ["O", 0.0846, 0.2824, 0.2792], ["O", 0.153, 0.5466, 0.1897], ["O", 0.2195, 0.0836, 0.2358], ["Ta", 0.6355, 0.5731, 0.6013], ["Hf", 0.2385, 0.0324, 0.8503], ["Hf", 0.0367, 0.413, 0.1411], ["O", 0.5592, 0.8327, 0.3504], ["O", 0.37, 0.6983, 0.2529], ["O", 0.9998, 0.0989, 0.6157], ["O", 0.0403, 0.8804, 0.4799], ["O", 0.6741, 0.1374, 0.7272], ["O", 0.0772, 0.4119, 0.483], ["O", 0.8766, 0.1241, 0.904], ["Ta", 0.7046, 0.517, 0.8977], ["Hf", 0.0165, 0.9168, 0.0117], ["O", 0.4454, 0.0131, 0.7575], ["Hf", 0.0605, 0.2584, 0.6165], ["O", 0.8352, 0.5974, 0.8219], ["O", 0.6671, 0.2114, 0.1397], ["O", 0.5586, 0.0627, 0.3095], ["O", 0.989, 0.007, 0.1668], ["O", 0.721, 0.9522, 0.1886], ["O", 0.6589, 0.8846, 0.8169], ["O", 0.7183, 0.3415, 0.323]]}, "structure_after_r2scan": {"lattice_angstrom": [[11.336, -0.012, 0.157], [-0.012, 11.142, 0.329], [0.157, 0.329, 10.89]], "sites_fractional": [["O", 0.8453, 0.8807, 0.9444], ["Hf", 0.3549, 0.2753, 0.0728], ["Hf", 0.0218, 0.9323, 0.6539], ["Hf", 0.3762, 0.0861, 0.32], ["O", 0.1222, 0.0539, 0.0068], ["O", 0.2002, 0.1724, 0.7402], ["O", 0.5694, 0.8995, 0.0444], ["Ta", 0.3148, 0.2895, 0.7797], ["O", 0.1522, 0.7618, 0.304], ["Ta", 0.087, 0.1276, 0.1654], ["O", 0.3306, 0.1722, 0.9236], ["O", 0.8425, 0.9584, 0.713], ["Ta", 0.7992, 0.7854, 0.7871], ["O", 0.9187, 0.4667, 0.243], ["O", 0.9408, 0.7711, 0.6974], ["O", 0.013, 0.3247, 0.7698], ["O", 0.3436, 0.4026, 0.9109], ["Ta", 0.7426, 0.2328, 0.4888], ["O", 0.4622, 0.7413, 0.8334], ["O", 0.6858, 0.7275, 0.6712], ["O", 0.501, 0.3664, 0.1161], ["Hf", 0.8921, 0.4778, 0.4173], ["O", 0.204, 0.9104, 0.6197], ["Ta", 0.3903, 0.5804, 0.8782], ["O", 0.3162, 0.6276, 0.0241], ["Ta", 0.5194, 0.6592, 0.3226], ["Ta", 0.2119, 0.8385, 0.4674], ["O", 0.3397, 0.9155, 0.9566], ["O", 0.4536, 0.2514, 0.7043], ["O", 0.6877, 0.4844, 0.7373], ["O", 0.9446, 0.645, 0.4053], ["O", 0.3341, 0.9163, 0.3826], ["O", 0.6919, 0.7131, 0.9528], ["O", 0.203, 0.2342, 0.4987], ["Ta", 0.9249, 0.3035, 0.916], ["Ta", 0.5056, 0.1112, 0.6101], ["O", 0.5478, 0.5357, 0.9247], ["O", 0.8117, 0.8578, 0.4072], ["O", 0.9908, 0.4461, 0.9758], ["Ta", 0.3311, 0.5479, 0.5971], ["O", 0.1805, 0.2811, 0.0789], ["O", 0.6471, 0.1046, 0.9484], ["O", 0.2447, 0.4055, 0.6677], ["Ta", 0.6396, 0.3858, 0.2004], ["Ta", 0.6081, 0.0744, 0.1199], ["Ta", 0.6719, 0.944, 0.3976], ["Ta", 0.7266, 0.8041, 0.0907], ["O", 0.2766, 0.6098, 0.7561], ["O", 0.443, 0.1192, 0.1286], ["Ta", 0.2225, 0.6716, 0.17], ["O", 0.1188, 0.7622, 0.0668], ["O", 0.4862, 0.6147, 0.4989], ["O", 0.5769, 0.238, 0.496], ["O", 0.7748, 0.0955, 0.4127], ["O", 0.0814, 0.9279, 0.8367], ["Ta", 0.4912, 0.8909, 0.8847], ["Ta", 0.7523, 0.0677, 0.8084], ["O", 0.8749, 0.3194, 0.5494], ["O", 0.7283, 0.5431, 0.4912], ["O", 0.256, 0.6849, 0.524], ["O", 0.5583, 0.4972, 0.3014], ["O", 0.7234, 0.4845, 0.0901], ["O", 0.6454, 0.6994, 0.201], ["Hf", 0.9586, 0.8022, 0.3268], ["O", 0.468, 0.5213, 0.6999], ["Ta", 0.2089, 0.3507, 0.3789], ["O", 0.3874, 0.1037, 0.5041], ["O", 0.3094, 0.4654, 0.4438], ["O", 0.6017, 0.9817, 0.5512], ["O", 0.8844, 0.7794, 0.1529], ["O", 0.7721, 0.3576, 0.9084], ["O", 0.9582, 0.2356, 0.0831], ["O", 0.3282, 0.2703, 0.2758], ["O", 0.0771, 0.2605, 0.2816], ["O", 0.1709, 0.5131, 0.2098], ["O", 0.2201, 0.0661, 0.2372], ["Ta", 0.6271, 0.5846, 0.615], ["Hf", 0.2336, 0.0253, 0.8603], ["Hf", 0.04, 0.3996, 0.1413], ["O", 0.5771, 0.8039, 0.3886], ["O", 0.3767, 0.6908, 0.2472], ["O", 1.0, 0.1049, 0.6028], ["O", 0.045, 0.8856, 0.4661], ["O", 0.6956, 0.1625, 0.6755], ["O", 0.0629, 0.4139, 0.4607], ["O", 0.8843, 0.1348, 0.8762], ["Ta", 0.7138, 0.5243, 0.9088], ["Hf", 0.0099, 0.8965, 0.0199], ["O", 0.4395, 0.0109, 0.7567], ["Hf", 0.052, 0.2677, 0.6058], ["O", 0.8415, 0.6195, 0.8422], ["O", 0.6763, 0.217, 0.166], ["O", 0.5507, 0.0406, 0.3049], ["O", 0.9957, 0.9788, 0.1891], ["O", 0.7188, 0.9544, 0.1917], ["O", 0.6545, 0.9159, 0.8124], ["O", 0.7435, 0.349, 0.3526]]}, "run_times": ["r²SCAN and HSE06 on the channel's crystal in our DFT code (4 atoms): 11 s on 16 vCPUs (Intel Xeon).", "melt, quench and vibrations of the glass with PET-MAD, 6 runs (97 atoms): 1,628 to 2,008 s each on 4 vCPUs (AMD EPYC).", "r²SCAN relaxation of the glass in our DFT code, 6 runs (97 atoms): 129 to 604 s each on 16 vCPUs (AMD EPYC, Intel Xeon).", "levels of the glass in our DFT code, once with HSE06 and twice with dielectric-dependent PBE0, 6 runs (97 atoms): 219 to 440 s each on 16 vCPUs (AMD EPYC, Intel Xeon).", "melt and quench of the insulator on the channel with PET-MAD, 10 runs (281 atoms): 1,398 to 4,377 s each on 16 vCPUs (AMD EPYC).", "r²SCAN relaxation of the stack in our DFT code, 10 runs (371 atoms): 423 to 1,033 s each on 16 vCPUs (AMD EPYC, Intel Xeon)."]}